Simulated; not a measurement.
{"property": "capture of carriers at a defect's level", "host": "β-Ga₂O₃", "formula": "Ga2O3", "space_group": "C2/m", "defect": "Li on a site of Ga next to Li on a site of Ga", "symbol": "Li_Ga–Li_Ga", "level": "(+2/+1)", "lies_on": "site 1 of Ga's 2 kinds (4 O at a mean 1.84 Å in the crystal) and site 1 of Ga's 2 kinds (4 O at a mean 1.84 Å in the crystal)", "series": ["Capture at the levels of Li_Ga–Li_Ga in β-Ga₂O₃", "Capture at the (+2/+1) level of Li_Ga in β-Ga₂O₃, alone and with a neighbouring defect"], "method": "Every value is calculated by DFT, and not measured, in our plane-wave PAW DFT code. Each is under its method's name: the screened hybrid HSE06; DD-r²SCAN, which is r²SCAN with a share of 1/ε∞ = 0.265 of unscreened exact exchange; the middle-range hybrid HISS; or plain r²SCAN, whose gap is too narrow. The cell has 170 sites, on r²SCAN's lattice, with one mean-value k-point and smooth cutoffs centred on 510 eV (HSE06 and HISS) and 540 eV (DD-r²SCAN and r²SCAN). Each charge's start came from a search of many sites, shapes and spins in r²SCAN and HSE06, on an earlier build. HSE06 relaxed those starts. To find two states that a downhill path joins, one charge's structure is then given the other charge and relaxed. Each method relaxed both states at those spins, and followed each along the line through the minima, with closed shells kept unpolarised. Lower electronic states were searched for at both minima's structures, and not at the other points. The points take a looser SCF tolerance than the default, which moved a test's energy by under 0.2 meV. Where the carrier leaves its orbital on the defect, the difference of the two curves is extended as a straight line. Levels have Kumagai and Oba's correction (Phys. Rev. B 89, 195205), and count from that method's own band edges. The ions beyond the cell are added, as a second vibration that a point charge displaces, to the relaxation energies, Huang–Rhys factors, light, barriers and cross-sections. Cross-sections follow Alkauskas, Yan and Van de Walle (Phys. Rev. B 90, 075202), on each method's anharmonic curves. All take HSE06's electron–phonon coupling with the bands within 26 meV of the edge, uncorrected for the cell's charge, and a point charge's Sommerfeld factor at HSE06's harmonic mean mass. That analysis is by our own code. There is no spin–orbit coupling, dispersion term, vibrational entropy or narrowing of the gap by vibrations.", "lab_check": {"result": "This kind missed most of the marks that were set before it was compared with measurements. Only its levels passed. The figures are HSE06's, mostly for Si, Ge and GaN, and no gate oxide or silicon nitride was checked.", "levels": "Passed in HSE06 and DD-r²SCAN, and missed in the other two. 55 of 57 were found, and missed by 0.13 eV on average (10% of the gap), and by up to 0.67. DD-r²SCAN's missed by 0.13, HISS's by 0.18 and r²SCAN's by 0.28. Differences within a host missed by 0.14 eV, which is 90% of their mean size, though those over 0.2 eV had the right sign in 93% of pairs. The only three in oxides (Ga₂O₃ and ZnO) were all about 0.4 eV too shallow (34 to 71% of their depth). HSE06's gaps of GaN and AlN are 8% too narrow, and the other hybrids' 5 to 16% too wide. Oxides' gaps may be further off.", "relaxation_energies": "Missed. 20 were too large by 0.17 eV on average (53% of the measured mean), as an offset and not a factor, and the other hybrids' were larger still. In GaN about 0.07 eV of that comes from how the measured ones are defined. Changes within a host were good to 28%, and those over 0.1 eV had the right sign in 96% of pairs. Ten phonon energies were 37% too low, largely as they leave out the ions beyond the cell.", "light": "Missed. All 16 energies were too low, by 0.45 eV on average (17%; DD-r²SCAN's missed by 12% and HISS's by 11%) and by up to 1.3 in ZnO, though changes over 0.2 eV within a host all had the right sign. Ten widths in GaN were within 11% on average, but their order was unreliable.", "cross_sections": "Missed badly. 30 of 44 got a value. The 16 that release under three times their relaxation energy were off by a median factor of 10, and by up to 10⁵. The other 14 were off by a median factor of about 6,000, and by up to 10¹⁰ or more, nearly all too low, as were all 7 at attractive centres.", "barriers": "Missed. The cross-sections' own had a value for only 11, which missed by 0.02 eV on average, or as much as their size. Of the 16 classical barriers on the curves, 8 were under 0.1 eV, and the rest were 0.12 to 2.3 eV. So a high barrier or a small cross-section here doesn't show that the real capture is slow."}, "known_error": "A random sample, of 69 levels of 25 defects, was repeated in HSE06 in a cell about twice as large, at one k-point. In gaps over 2 eV the levels moved by 0.3% of the gap on average, the relaxation energies by 1.5% of their mean and the barriers by 5% of theirs. In narrower gaps those were 1.3%, 7% and 27%, the last mostly in a few cases. Cross-sections typically moved under twofold, but at worst by over 10⁵ (in Ge). By the later, fuller set of those repeats, about one in nine distances between the minima, and one in seven Huang–Rhys factors, moved by 10% or more. Searching 26 crossings in all coordinates changed their barriers by about 20% of their mean, and lowered 5 by over 0.1 eV. In a small cell, VASP's HSE06 repeated 172 sums of the two relaxation energies to 0.3% of their mean in the wider gaps, and to 0.5% in the narrower. In one more it ended in another electronic state, and was 55% higher. A barrier that rests on an extended curve is rough. Searching 61 defects again, with three times the random moves, found a lower state at 7 of their 183 stable charges (4%).", "definitions": "Q is the mass-weighted distance along the straight line from the higher charge's minimum (x = 0) to the lower's (x = 1). A charge's relaxation energy is its energy at the other's structure above its own minimum. Its phonon energy is from the cell's curvature along Q about that minimum, and its Huang–Rhys factor counts the phonons in its relaxation. A barrier on the curves is the least classical energy at which the two states meet, with the carrier at its band's edge. Tunnelling or a crossing off the line can make a real activation energy far lower, and a repulsive centre's field adds to it. Marcus's is (released − λ)²/4λ, for the mean relaxation energy λ, where the two are within twofold. A capture is inverted if it releases more than the final charge's relaxation energy. Light's energies are vertical ones, between the level and that band's edge. They're given where they lie in the gap and both charges keep the carrier on the defect, and don't show that it glows. A width is at half height, for a Gaussian. It takes one vibration along the line for all those in the cell, and so is narrower than they would give wherever soft and stiff ones both take part. A cross-section is for direct capture by many phonons alone, into one final structure, and is the coefficient over √(3kT/m), with the density-of-states mass. It leaves out capture through excited or hydrogen-like states, other vibrations, Auger capture and light, so a real one can be far larger. The carrier is taken to be in its band, though many oxides trap holes by themselves. A host's atom between the sites, with an empty site beside it, has sometimes just swung aside by about 1 Å, with its bonds whole. A small v is a vacancy.", "notes_with_values_in_HSE06_unless_they_name_another_method": ["In this host HSE06 traps a hole with no defect, about 0.24 eV from its band's edge. So a defect binds one only by as much as its level is deeper than that.", "Some of these results are doubtful; see the notes after them."], "band_gap_eV": {"HSE06": 4.21, "DD-r²SCAN": 5.54, "HISS": 5.39, "r²SCAN": 3.02}, "level_above_valence_band_eV": {"HSE06": 0.81, "DD-r²SCAN": 1.64, "HISS": 1.48, "r²SCAN": 0.0}, "distance_between_the_minima_u½Å": {"HSE06": 2.5, "DD-r²SCAN": 2.55, "HISS": 2.63, "r²SCAN": 2.23}, "longest_move_of_an_atom_Å": {"HSE06": 0.19, "DD-r²SCAN": 0.2, "HISS": 0.2, "r²SCAN": 0.16}, "part_of_each_relaxation_energy_from_ions_beyond_the_cell_eV": 0.3, "states": [{"charge": 2, "net_spin_μB": 2, "structure_in_HSE06": "One Li lies on a 4-fold site of Ga, with 4 O at 1.82 to 1.98 Å. One Li lies on a 4-fold site of Ga, with 4 O at 1.82 to 1.98 Å. Those two atoms are 3.20 Å apart. Of the host's other atoms, these have drawn together: O–O from 2.81 to 1.46 Å and O–O from 2.81 to 1.46 Å.", "relaxation_is_a_rough_one_from_an_extended_curve_in": "HSE06 and r²SCAN", "relaxation_energy_eV": {"HSE06": 1.26, "DD-r²SCAN": 1.42, "HISS": 1.5, "r²SCAN": 0.69}, "phonon_energy_meV": {"HSE06": 36, "DD-r²SCAN": 38, "HISS": 37, "r²SCAN": 32}, "Huang_Rhys_factor": {"HSE06": 30.0, "DD-r²SCAN": 34.0, "HISS": 36.0, "r²SCAN": 16.0}}, {"charge": 1, "net_spin_μB": 1, "structure_in_HSE06": "One Li lies on a 4-fold site of Ga, with 4 O at 1.84 to 2.08 Å. One Li lies on a 4-fold site of Ga, with 4 O at 1.82 to 1.97 Å. Those two atoms are 3.37 Å apart. Of the host's other atoms, these have drawn together: O–O from 2.81 to 1.46 Å and O–O from 2.81 to 1.46 Å.", "relaxation_energy_eV": {"HSE06": 1.32, "DD-r²SCAN": 1.49, "HISS": 1.55, "r²SCAN": 0.78}, "phonon_energy_meV": {"HSE06": 41, "DD-r²SCAN": 42, "HISS": 42, "r²SCAN": 39}, "Huang_Rhys_factor": {"HSE06": 29.0, "DD-r²SCAN": 32.0, "HISS": 34.0, "r²SCAN": 16.0}}], "electron_capture": {"reaction": "Li_Ga–Li_Ga(+2) + e⁻ → Li_Ga–Li_Ga(+1)", "centre": "attractive", "energy_released_eV": {"HSE06": 3.39, "DD-r²SCAN": 3.9, "HISS": 3.91, "r²SCAN": 3.02}, "barrier_rests_on_an_extended_curve_in": "HSE06, DD-r²SCAN and HISS", "barrier_on_the_curves_eV": {"r²SCAN": "not found, as the level stops moving"}, "Marcus's_barrier_eV": {"HSE06": 0.86, "DD-r²SCAN": 1.03, "HISS": 0.94, "r²SCAN": 1.78}, "emitted_light_eV": {"HSE06": 2.07, "DD-r²SCAN": 2.41, "HISS": 2.36, "r²SCAN": 2.24}, "its_width_at_0_K_eV": {"DD-r²SCAN": 0.61, "HISS": 0.62, "r²SCAN": 0.42}, "absorbed_light_that_frees_the_carrier_eV": {"DD-r²SCAN": 5.32}, "no_cross_section": "No usable electron–phonon coupling was obtained."}, "hole_capture": {"reaction": "Li_Ga–Li_Ga(+1) + h⁺ → Li_Ga–Li_Ga(+2)", "centre": "repulsive", "energy_released_eV": {"HSE06": 0.81, "DD-r²SCAN": 1.64, "HISS": 1.48, "r²SCAN": 0.0}, "barrier_rests_on_an_extended_curve_in": "HSE06, DD-r²SCAN and r²SCAN", "barrier_on_the_curves_eV": {"HSE06": 0.05, "DD-r²SCAN": 0.01, "HISS": 0.0}, "Marcus's_barrier_eV": {"HSE06": 0.04, "DD-r²SCAN": 0.01, "HISS": 0.0, "r²SCAN": 0.19}, "emitted_light_eV": {"DD-r²SCAN": 0.22}, "absorbed_light_that_frees_the_carrier_eV": {"HSE06": 2.14, "DD-r²SCAN": 3.13, "HISS": 3.03, "r²SCAN": 0.78}, "no_cross_section": "No usable electron–phonon coupling was obtained."}, "agreement_between_methods": {"the_level_lies": {"in the gap's lower half": "HSE06, DD-r²SCAN and HISS", "outside the gap": "r²SCAN"}, "the_lower_barrier_on_the_curves_is": {"the hole's": "HSE06, DD-r²SCAN and HISS"}, "the_electron's_capture_is": {"inverted": "HSE06, DD-r²SCAN, HISS and r²SCAN"}, "the_hole's_capture_is": {"not inverted": "HSE06, HISS and r²SCAN", "inverted": "DD-r²SCAN"}, "range_of_λ_among_the_hybrids_as_percent_of_its_mean": 16}, "atoms_in_HSE06": {"orbital_that_takes_the_carrier": "By Löwdin's projections at x = 0.5 and one k-point, which can make like atoms differ, it has 80% on O3 (mostly p), and 2% on the half of the atoms that is furthest from the defect.", "bonds_and_near_distances_that_change_most_Å_from_+2_to_+1": ["Ga2–O11 2.032 → 2.236", "Ga2–O3 2.035 → 1.850", "O3–Ga1 2.042 → 1.860", "Ga1–O12 1.996 → 2.141", "O3–Li1 1.959 → 1.839", "O7–Li1 1.979 → 2.078"], "columns": "atom | place at x = 0, in Å from the defect's middle | move to x = 1, in Å | moments at x = 0 and 1, in μB | Bader charges likewise", "nearest_atoms": ["Li1 | -0.74 0.00 -1.42 | -0.09 0.00 -0.16 | 0.01 0.00 | 0.89 0.89", "Li2 | 0.74 0.00 1.42 | -0.01 0.00 -0.01 | 0.01 0.01 | 0.89 0.89", "O1 | -2.18 0.01 -0.32 | -0.01 0.00 -0.01 | 0.00 0.00 | -1.36 -1.36", "O2 | 2.18 -0.01 0.32 | 0.00 0.00 0.00 | 0.00 0.00 | -1.36 -1.37", "O3 | -0.99 0.00 -3.36 | -0.10 0.02 -0.04 | 0.87 0.00 | -0.78 -1.39", "O4 | 0.99 0.00 3.36 | -0.01 0.00 0.00 | 0.87 0.87 | -0.78 -0.79", "O5 | -0.16 -1.61 0.70 | 0.00 0.00 -0.01 | 0.00 0.00 | -0.73 -0.73", "O6 | 0.17 1.61 -0.70 | -0.01 -0.01 -0.01 | 0.00 0.00 | -0.73 -0.72", "O7 | 0.17 -1.61 -0.71 | 0.00 0.01 -0.01 | 0.00 0.00 | -0.73 -0.72", "O8 | -0.17 1.61 0.71 | 0.00 0.00 -0.01 | 0.00 0.00 | -0.73 -0.73", "Ga1 | -0.80 1.56 -4.66 | -0.03 -0.09 0.13 | 0.01 0.00 | 2.05 2.04", "Ga2 | -0.79 -1.56 -4.66 | -0.04 0.12 0.14 | 0.01 0.00 | 2.05 2.04", "O9 | 1.06 1.49 -4.24 | 0.03 0.03 -0.06 | 0.03 0.00 | -1.33 -1.34", "O10 | 1.07 -1.51 -4.24 | 0.02 -0.03 -0.06 | 0.03 0.00 | -1.33 -1.34", "O11 | -0.66 -3.05 -6.03 | -0.01 -0.03 0.00 | 0.01 0.01 | -1.35 -1.34", "O12 | -0.64 3.03 -6.00 | 0.00 0.01 0.02 | 0.00 0.00 | -1.34 -1.34"]}, "curves_in_HSE06": {"columns": "x | Q in u½Å | the cell's energy in eV above its own minimum, of Li_Ga–Li_Ga(+2) | of Li_Ga–Li_Ga(+1). Brackets mark a point that the curve leaves out, as one charge's electrons are changing their state there or before it, and a dash one that wasn't obtained.", "points": ["-1.59 | -3.98 | 2.624 | –", "-1.18 | -2.96 | 1.412 | –", "-0.78 | -1.95 | 0.604 | –", "-0.38 | -0.95 | 0.141 | (1.192)", "0.00 | 0.00 | 0.000 | (1.026)", "0.25 | 0.63 | 0.062 | 0.642", "0.50 | 1.25 | 0.245 | 0.294", "0.75 | 1.88 | 0.542 | 0.076", "1.00 | 2.50 | (0.909) | 0.000", "1.34 | 3.36 | (1.315) | 0.155", "1.67 | 4.17 | – | 0.619", "1.99 | 4.97 | – | 1.421", "2.30 | 5.77 | – | 2.624"]}, "host_crystal": {"primitive_cell_Å": ["0.0000 3.0398 0.0000", "-1.3888 0.0000 5.6410", "6.1283 -1.5199 0.0022"], "supercell_matrix": [[-2, -2, -1], [-4, 1, 0], [1, -1, -2]], "nearest_image_Å": 12.6, "means_over_directions_in_r²SCAN": {"optical_permittivity": 3.78, "static_permittivity": 11.0, "mean_longitudinal_optical_phonon_meV": 80}, "masses_of_one_band_and_valley_in_HSE06": {"electron": {"density_of_states": 0.27, "harmonic_mean": 0.27}, "hole": {"density_of_states": 3.7, "harmonic_mean": 3.6}}}, "notes_on_the_results": {"notes_with_values_in_HSE06_unless_they_name_another_method": ["In HSE06 the carrier changes its orbital on the defect between the minima. The curves keep to one orbital, so barriers beyond that change are less sure.", "In r²SCAN the level lies outside the gap, so one of the two charges would give up its carrier to a band.", "In r²SCAN the level stops moving along the line before it reaches the conduction band. An excited state, which an extended curve may follow, or other motions could still take it there, so this doesn't show that electrons are captured slowly."]}, "run_times": ["HSE06 relaxation and search for lower electronic states in our DFT code, 3 runs (170 atoms): 27 to 49 s each on one H100.", "HSE06 in our DFT code: both charges' relaxations, the points of both curves, and the searches for lower electronic states (170 atoms): 236 s on one H100.", "HSE06 relaxation of the perfect supercell, and band edges in the primitive cell, in our DFT code (170 atoms): 19 s on one H200.", "HSE06 electron–phonon couplings with the band edges in our DFT code (170 atoms): 220 s on one H100.", "DD-r²SCAN in our DFT code: both charges' relaxations, the points of both curves, and the searches for lower electronic states (170 atoms): 375 s on one H100.", "DD-r²SCAN relaxation of the perfect supercell, and band edges in the primitive cell, in our DFT code (170 atoms): 17 s on one H200.", "HISS in our DFT code: both charges' relaxations, the points of both curves, and the searches for lower electronic states (170 atoms): 316 s on one H100.", "HISS relaxation of the perfect supercell, and band edges in the primitive cell, in our DFT code (170 atoms): 51 s on one H200.", "r²SCAN in our DFT code: both charges' relaxations, the points of both curves, and the searches for lower electronic states (170 atoms): 1,387 s on 32 vCPUs (AMD EPYC 9755).", "r²SCAN relaxation of the perfect supercell, and band edges in the primitive cell, in our DFT code (170 atoms): 20 s on 32 vCPUs (AMD EPYC)."]}